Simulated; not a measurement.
{"formula": "MoO3", "space_group": "Pnma", "property": "relaxed structure and formation energy", "method": {"name": "r²SCAN", "program": "dft", "known_error": "On oxides and halides in our tests, it missed measured formation enthalpies by 0.07 eV per atom and volumes by 1% on average. Its competing phases and elements may have used one too. Put on one zero, their energies agreed within 0.13 meV per atom in nine of ten, but about one magnetic run in fifty ended in another state."}, "notes": ["The hull is built from a list of measured and predicted phases of these elements, in the same method. Most of those were relaxed by a learned potential and then loosely by DFT, which in a few left the potential's cell as it was.", "In our tests the cohesive energies of 22 transition metals missed by 0.4 eV per atom on average, and a compound carries its elements' errors in proportion.", "A label such as O1 counts that element's sites, in the structure's order.", "A crystal with this formula and space group has been made, but this one began from another, predicted structure, and needn't have the same arrangement of atoms.", "The formation energy is relative to bcc Mo and O₂ molecules.", "The gap in r²SCAN is typically 20 to 30% too narrow, by our tests."], "caution": "Some of these results are doubtful; see the notes after them.", "structure": {"cell": {"a": 7.186, "b": 5.565, "c": 5.523}, "sites": [["Mo", "4c", 0.2592, 0.25, 0.167], ["O", "4c", 0.4968, 0.25, 0.3115], ["O", "8d", 0.2151, 0.5078, 0.4743]], "relaxed_in": "r²SCAN", "before_relaxation": {"source": "a guess, made by putting other elements into another crystal's structure, and relaxing or resizing it with learned potentials", "space_group": "Pnma", "cell": {"a": 7.532, "b": 5.44, "c": 5.524}, "sites": [["Mo", "4c", 0.229, 0.25, 0.1808], ["O", "4c", 0.4962, 0.25, 0.2729], ["O", "8d", 0.243, 0.5015, 0.486]]}}, "values": {"formation_energy_eV_per_atom": -2.067, "energy_above_hull_meV_per_atom": 0, "cohesive_energy_eV_per_atom": 5.61, "band_gap_eV": 2.09, "gap_is_direct": true, "least_direct_gap_eV": 2.09, "density_g_per_cm3": 4.33, "volume_Å3_per_atom": 13.8, "magnetic_order": "none", "dimensions_of_bonding": 3, "is_polar": false, "nearest_neighbours_Å": {"Mo–O": 1.73}, "neighbours": {"Mo": "6 O (4 at 1.73 to 1.89 and 2 at 2.24 Å) [MoO₆ octahedron, uneven bonds, angles 79 to 103°]", "O1": "2 Mo at 1.88 and 1.89 Å (159° apart)", "O2": "2 Mo at 1.73 and 2.24 Å (162° apart)"}, "shortest_distances_of_other_pairs_Å": {"Mo–Mo": 3.71}, "lowest_mixture_of_other_formulas": [{"formula": "Mo9O26", "space_group": "P2/c", "share_of_atoms": 0.972, "formation_energy_eV_per_atom": -2.093, "structure_is_from": "the Materials Project"}, {"formula": "O2", "space_group": "C2/m", "share_of_atoms": 0.028, "formation_energy_eV_per_atom": -0.028, "structure_is_from": "the Materials Project"}], "energy_above_that_mixture_meV_per_atom": -31}, "measured": ["Measured: band gap 2.9 eV.", "Measured: band gap 2.8 eV (powder, diffuse reflectance).", "Measured: band gap 3.03 eV (orthorhombic, powder, UV-vis diffuse reflectance).", "Measured: cohesive energy 5.5367 eV per atom (rhombic, 0 K).", "Measured: cohesive energy 2136 kJ/mol (orthorhombic, atomization energy at 0 K).", "Measured: density 4.69 g/cm³ (orthorhombic).", "Measured: density 4.692 g/cm³ (orthorhombic).", "Measured: density 4.7 g/cm³ (298 K).", "Measured: formation enthalpy -180 kcal/mol.", "Measured: formation enthalpy -754.3 kJ/mol, or -1.954 eV/atom.", "Measured: formation enthalpy -745.17 kJ/mol (orthorhombic, 298.15 K, combustion calorimetry).", "Measured on MoO3 (orthorhombic alpha-MoO3, Pnma): smallest direct gap 3.2 eV (nanostructure, diffuse reflectance spectroscopy).", "Measured: volume 12.69 Å³/atom (diffraction).", "Measured: volume 12.68 Å³/atom (293 K, diffraction)."], "notes_on_the_results": {"notes": ["DFT reaches this structure both by itself and after a learned potential has taken the relaxation's first steps. Its relaxation looked for no distortion of lower symmetry, except any that an order of spins or orbitals brings. A separate calculation of its harmonic phonons, in the same method, gave an imaginary mode. That may mean that the crystal would distort at 0 K. These values are for the structure as given.", "Through its 6 O, Mo shares corners with 6 Mo (Mo–O–Mo 159 to 162°).", "Another structure of this formula, one from the Materials Project in space group P2_1/c, lies 2 meV per atom below the crystal, which counts as a tie, and its volume is about 3% smaller.", "No moments survive from a start with parallel spins.", "The band gap is direct, at Γ."]}, "run_times": {"relaxation_and_ground_state": ["The learned potential PET-MAD, first guess at the structure, which DFT may not use (16 atoms): 17 s on 4 vCPUs (Intel Xeon).", "r²SCAN single point, 3 runs (16 atoms): from 10 s (36 k-points, spin-polarised) to 25 s (200 k-points) on 4 vCPUs, summing to 47 s.", "r²SCAN relaxation, 2 runs (16 atoms): 16 s (48 k-points, 7 steps) and 17 s (36 k-points, 9 steps) on 4 vCPUs (AMD EPYC).", "r²SCAN single point with band energies (16 atoms, 48 k-points, bands at 72 k-points): 8 s on 16 vCPUs (AMD EPYC).", "r²SCAN single point with band energies (16 atoms, 48 k-points, bands at 31 k-points): 18 s on 4 vCPUs (Intel Xeon).", "Together these used 9.8 vCPU-minutes."]}}